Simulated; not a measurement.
{"formula": "La2SnSb", "space_group": "Cmcm", "property": "Mössbauer parameters", "of": {"nucleus": "121Sb"}, "method": {"name": "r²SCAN+rVV10", "program": "dft", "known_error": "In our tests its isomer shifts missed 16 measured ones by 0.5 mm/s on average, and its quadrupole couplings missed 83 measured ones of various elements, three of them Sb's, by 10% in the median."}, "notes": ["The parameters are for atoms at rest. Velocities are for the γ ray of 37.13 keV. The coupling is eQVzz, for the ground level's tabulated quadrupole moment Q of −543 mb (Stone, IAEA, INDC(NDS)-0833, 2021).", "The isomer shift is against InSb, from the density at the nucleus by a straight line that is fitted to the measured shifts of 16 sites. In our tests that line put InSb itself at +0.47 mm/s, and not at zero. How well it ranks similar crystals hasn't been tested.", "Spin–orbit coupling is left out, which can move the gradients at and beside Sn and Sb. In our tests it moved some heavy elements' by next to nothing, and Bi's in Bi₂Se₃ by over half."], "structure": {"cell": {"a": 4.729, "b": 25.18, "c": 4.504}, "sites": [["La", "4c", 0, 0.0637, 0.25], ["La", "4c", 0, 0.3156, 0.25], ["Sn", "4c", 0, 0.4575, 0.25], ["Sb", "4c", 0, 0.1882, 0.25]], "relaxed_in": "r²SCAN+rVV10", "starting_structure": "a calculated one from the Alexandria database"}, "values": {"sites": {"Sb": {"isomer_shift_mm_per_s": 1.05, "quadrupole_coupling_mm_per_s": 1.52, "Vzz_1e21_V_per_m2": -3.48, "asymmetry": 0.03, "Vzz_axis": "along b (towards a neighbouring La)"}}}, "ground_state": {"method": "r²SCAN+rVV10", "program": "dft", "energy_above_hull_meV_per_atom": 14, "magnetic_order": "none"}, "notes_on_the_results": {"notes": ["By Löwdin's projections, Sb's valence shell holds 1.53 s and 3.87 p electrons, of which the p orbital along the axis of Vzz holds 1.29 electrons, and the two across it 1.29 each on average. These counts move charge from anions to cations, so they compare only between sites with like neighbours, and to about 0.03 electron. In our tests an imbalance of under 0.2 electron followed the gradient poorly. In a few test crystals an s electron was worth about −19 mm/s of shift, and a p electron +1."]}, "run_times": {"this_property": ["r²SCAN+rVV10 single point with electric field gradients, 2 runs (8 atoms): 21 s (704 k-points) and 26 s (1,440 k-points) on 16 vCPUs (AMD EPYC).", "r²SCAN+rVV10 single point (8 atoms, 336 k-points): 16 s on 16 vCPUs (AMD EPYC).", "Together these used 17 vCPU-minutes."]}}